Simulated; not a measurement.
{"formula": "HfZr2Pt", "space_group": "P4/mmm", "property": "relaxed structure and formation energy", "method": {"name": "r²SCAN", "program": "dft", "known_error": "On alloys and other crystals with few anions or none in our tests, it missed measured formation enthalpies by 0.05 eV per atom and volumes by 1.5% on average. Its competing phases and elements may have used any of our builds. Put on one zero, their energies agreed within 0.13 meV per atom in nine of ten, but about one magnetic run in fifty ended in another state."}, "notes": ["A learned potential took the relaxation's first steps, and DFT finished it. No distortion of lower symmetry was looked for, except any that an order of spins or orbitals brings, so the crystal may be unstable against one.", "The values with spin–orbit coupling rest on a further run, with no atom moved. All the others leave it out.", "The hull is built from a list of measured and predicted phases of these elements, in the same method. Most of those were relaxed by a learned potential and then loosely by DFT, which in a few left the potential's cell as it was.", "In our tests the cohesive energies of 22 transition metals missed by 0.4 eV per atom on average, and a compound carries its elements' errors in proportion.", "The states at the Fermi level are averaged over about 0.1 eV.", "The formation energy is relative to hcp Hf, ω-Zr (lower in r²SCAN than its usual form) and fcc Pt.", "Our list of phases has no other structure of this formula, so none was compared."], "values": {"formation_energy_eV_per_atom": -0.555, "energy_above_hull_meV_per_atom": 82, "cohesive_energy_eV_per_atom": 6.41, "band_gap_eV": 0.0, "states_at_fermi_level_per_eV_per_atom": 0.88, "unenhanced_sommerfeld_coefficient_mJ_per_K2_per_mol_of_atoms": 2.09, "density_g_per_cm3": 11.31, "volume_Å3_per_atom": 20.4, "magnetic_order": "none", "formation_energy_with_spin_orbit_eV_per_atom": -0.545, "band_gap_with_spin_orbit_eV": 0.0, "states_at_fermi_level_with_spin_orbit_per_eV_per_atom": 0.89, "dimensions_of_bonding": 3, "is_polar": false, "nearest_neighbours_Å": {"Zr–Pt": 2.89, "Hf–Zr": 3.09}, "neighbours": {"Hf": "8 Zr at 3.09 Å and 4 Hf at 3.34 Å", "Zr": "4 Pt at 2.89 Å, 4 Hf at 3.09 Å and 5 Zr (1 at 3.31 and 4 at 3.34 Å)", "Pt": "8 Zr at 2.89 Å and 4 Pt at 3.34 Å"}, "shortest_distances_of_other_pairs_Å": {"Hf–Pt": 3.65}, "lowest_mixture_of_other_formulas": [{"formula": "HfZrPt", "space_group": "Pnma", "share_of_atoms": 0.562, "formation_energy_eV_per_atom": -0.842, "structure_is_by_analogy": true}, {"formula": "Zr3Pt", "space_group": "I-42m", "share_of_atoms": 0.25, "formation_energy_eV_per_atom": -0.63, "structure_is_from": "our own calculations"}, {"formula": "HfZr2", "space_group": "P6/mmm", "share_of_atoms": 0.188, "formation_energy_eV_per_atom": -0.03, "structure_is_from": "OQMD"}], "energy_above_that_mixture_meV_per_atom": 82}, "structure": {"cell": {"a": 3.344, "c": 7.298}, "sites": [["Hf", "1a", 0, 0, 0], ["Zr", "2h", 0.5, 0.5, 0.2734], ["Pt", "1b", 0, 0, 0.5]], "relaxed_in": "r²SCAN", "before_relaxation": {"source": "a calculated one from the Alexandria database", "space_group": "P4/mmm", "cell": {"a": 3.352, "c": 7.33}, "sites": [["Hf", "1a", 0, 0, 0], ["Zr", "2h", 0.5, 0.5, 0.2717], ["Pt", "1b", 0, 0, 0.5]]}}, "notes_on_the_results": {"notes": ["No lower state came from starting with parallel or opposed spins."]}, "run_times": {"relaxation_and_ground_state": ["The learned potential PET-MAD, first guess at the structure, which DFT may not use (4 atoms): 19 s on 4 vCPUs (Intel Xeon).", "r²SCAN single point, 17 runs: from 6 s (4 atoms, 512 k-points, light settings) to 19 s (8 atoms, 256 k-points, spin-polarised, light settings) on 4 vCPUs, summing to 3.1 min.", "r²SCAN relaxation (4 atoms, 486 k-points, 5 steps): 20 s on 4 vCPUs (AMD EPYC).", "r²SCAN relaxation (4 atoms, 2,700 k-points, 5 steps): 16 s on 16 vCPUs (AMD EPYC).", "r²SCAN single point with band energies (4 atoms, 576 k-points, bands at 228 k-points): 15 s on 4 vCPUs (Intel Xeon).", "r²SCAN single point with density of states (4 atoms, 1,728 k-points): 18 s on 4 vCPUs (Intel Xeon).", "r²SCAN+SOC single point with density of states (4 atoms, 1,728 k-points): 19 s on 16 vCPUs (AMD EPYC).", "Together these used 27 vCPU-minutes."]}}